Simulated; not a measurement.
{"formula": "Cs2Pb(CO3)2", "space_group": "R-3m", "property": "orbital make-up of the electronic states", "method": {"name": "r²SCAN, with Löwdin's projections of the states", "program": "our DFT code", "known_error": "In our tests on 61 crystals, our DFT code and VASP agreed within 0.05 eV on a centre and 1 point on a share nine times in ten, but another choice of orbitals often changes a share by 10 to 60% of itself, and typically moves a centre by 0.1 eV, or by 0.3 for an early metal's d and 0.7 for a metal's p."}, "notes": ["Our DFT code projects the states on free atoms' orbitals, made orthogonal by Löwdin's method, and our own script averages over energy, so counts and shares are approximate.", "A shell's centre is the mean energy of the middle 80% of its filled states, over all its element's atoms, and its marks are the means around their 10% and 90% points. Its count includes its share of the bonds, so a formally empty shell has one too.", "What a shell has below the lowest energy that is counted, as in the 2s bands of N, O and F, is left out, so its count can be short.", "Energies are from the valence-band top, and states are counted down to −12 eV, or −17 for Cs 5p and Pb 6s. A shell may have gaps between its marks, so its centre is a mean and needn't be a level. Weight in a distant band can pull a mark far out, and the centre too.", "The shares of the highest filled and the lowest empty state are means over any states that are degenerate with them. Those within 0.3 eV can differ, since a flatter band nearby can outweigh that state.", "The rest of the states lies in shells that aren't named, such as most elements' outer s, or in no orbital, as between the atoms. Most metals' empty p shells aren't projected on, so their neighbours' counts and shares take in part of that weight.", "The empty d shell of Cs isn't projected on, so the other atoms' shares take in part of that weight.", "These states are calculated without spin–orbit coupling, which would split Cs 5p and Pb 6p.", "The remaining notes are on the crystal's structure and ground state.", "The gap in r²SCAN is typically 20 to 30% too narrow, by our tests.", "With spin–orbit coupling a gap in r²SCAN is usually too narrow, so it needn't be nearer the real one than the gap without."], "structure": {"cell": {"a": 5.794, "c": 20.062}, "sites": [["Cs", "6c", 0, 0, 0.2116], ["Pb", "3a", 0, 0, 0], ["C", "6c", 0, 0, 0.4073], ["O", "18h", 0.1288, 0.8712, 0.5919]], "relaxed_in": "r²SCAN", "starting_structure": "a calculated one, made by putting other elements into a structure from the Materials Project or the Crystallography Open Database and relaxing it with the learned potential PET-OMat"}, "values": {"filled_shells": {"Cs 5p": {"electrons_per_atom": 5.9, "centre_eV": -6.85, "lower_mark_eV": -7.5, "upper_mark_eV": -5.8}, "Pb 6s": {"electrons_per_atom": 1.9, "centre_eV": -5.53, "lower_mark_eV": -9.1, "upper_mark_eV": -0.9}, "Pb 6p": {"electrons_per_atom": 0.8, "centre_eV": -5.01, "lower_mark_eV": -8.2, "upper_mark_eV": -1.7}, "C 2p": {"electrons_per_atom": 1.4, "centre_eV": -5.74, "lower_mark_eV": -6.9, "upper_mark_eV": -4.8}, "O 2p": {"electrons_per_atom": 4.8, "centre_eV": -2.91, "lower_mark_eV": -7.2, "upper_mark_eV": -0.4}}, "shares_within_0.3_eV_of_the_valence_band_top_percent": {"O 2p": 97, "Pb 6p": 1, "the rest": 2}, "shares_within_0.3_eV_of_the_conduction_band_bottom_percent": {"Pb 6p": 65, "C 2p": 11, "O 2p": 5, "the rest": 18}, "shares_of_the_highest_filled_state_percent": {"O 2p": 99, "the rest": 1}, "shares_of_the_lowest_empty_state_percent": {"Pb 6p": 66, "C 2p": 11, "O 2p": 4, "the rest": 19}}, "ground_state": {"method": "r²SCAN", "program": "our DFT code", "energy_above_hull_meV_per_atom": 31, "magnetic_order": "none"}, "notes_on_the_results": {"notes": ["The highest energy at which Cs 5p holds most of the states is −6.29 eV, with no empty range between that and the next filled states."]}, "run_times": {"this_property": ["Our DFT code, r²SCAN single point with density of states (11 atoms, 5×5×5 k-mesh, 12×12×12 k-mesh for the density of states): 18 s on 16 vCPUs (Intel Xeon)."]}}